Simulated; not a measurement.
{"formula": "KUVCl6", "space_group": "P-31c", "property": "electric field gradients and quadrupole couplings", "method": {"name": "r²SCAN+U+rVV10 (U = 1 eV on V)", "program": "dft", "known_error": "In our tests on 74 crystals, none a known magnet or with a U, 83 quadrupole couplings lay typically 10% from the measured ones, but small ones can be far off, and in four salts with nearly degenerate d orbitals Fe's Mössbauer splittings were mostly 1.6 to 3 times too large."}, "notes": ["The gradients are for atoms at rest. Vzz is the tensor's principal value of largest size. A coupling is the size of eQVzz/h, for the isotope's tabulated quadrupole moment Q (Stone, IAEA, INDC(NDS)-0833, 2021).", "Spin–orbit coupling is left out, which can move the gradients at and beside U. In our tests it moved some heavy elements' by next to nothing, and Bi's in Bi₂Se₃ by over half.", "The gradients are those of the magnetic state, whose order, uneven filling of the orbitals or slight distortion can give a site a gradient or an asymmetry that the structure's symmetry forbids. Where it makes a site's atoms differ, the largest is given. An NQR line leaves out the hyperfine field of that order, which would split it.", "The remaining notes are on the crystal's structure and ground state.", "A partly filled 5f shell has several states in r²SCAN, and a calculation can end in one that is up to 0.1 eV per atom above the lowest, with another gap and another ranking of the magnetic orders. In our tests against measurement, r²SCAN bound uranium's fluorides and chlorides too strongly, by 0.06 to 0.24 eV per atom, and most at its highest valences.", "The ground state's moments on uranium are the spins alone, without the orbital moments that spin–orbit coupling brings. The real moments on uranium, and their order, may be quite different, or they may vanish.", "r²SCAN puts the filled 5f levels of uranium too high and the empty ones too low, so the real gap may be much wider than r²SCAN's, as it was by 1.5 to 2 eV in our tests of three dioxides.", "With spin–orbit coupling a gap in r²SCAN+U+rVV10 is usually too narrow, so it needn't be nearer the real one than the gap without.", "r²SCAN+U+rVV10 can choose the wrong magnetic order, or give one to a crystal that really has none."], "caution": "Some of these results are doubtful; see the notes after them.", "structure": {"cell": {"a": 6.828, "c": 13.088}, "sites": [["K", "2b", 0, 0, 0], ["U", "2c", "1/3", "2/3", 0.25], ["V", "2d", "2/3", "1/3", 0.25], ["Cl", "12i", 0.0286, 0.3787, 0.6371]], "relaxed_in": "r²SCAN+U+rVV10 (U = 1 eV on V)", "starting_structure": "a calculated one from the Alexandria database"}, "values": {"sites": {"K": {"Vzz_1e21_V_per_m2": -0.27, "asymmetry": 0.0, "isotope": "39K", "quadrupole_coupling_size_MHz": 0.389, "highest_NQR_line_MHz": 0.194}, "U": {"Vzz_1e21_V_per_m2": null}, "V": {"Vzz_1e21_V_per_m2": -0.25, "asymmetry": 0.0, "isotope": "51V", "quadrupole_coupling_size_MHz": 0.318, "highest_NQR_line_MHz": 0.068}, "Cl": {"Vzz_1e21_V_per_m2": -4.9, "asymmetry": 0.89, "Vzz_axis": "at 89° to its shortest bond (to V)", "isotope": "35Cl", "quadrupole_coupling_size_MHz": 9.68, "highest_NQR_line_MHz": 5.44}}}, "ground_state": {"method": "r²SCAN+U+rVV10", "program": "dft", "energy_above_hull_meV_per_atom": 70, "magnetic_order": "ferromagnetic", "kind_of_order_is_decided_in_this_method": false}, "notes_on_the_results": {"notes": ["In 10²¹ V/m², Vzz comes out as +11.7 (asymmetry 0.00) at U. That isn't given as a value, since the f shell may be partly filled, and this calculation can't be relied on for which of its orbitals are filled.", "By Löwdin's projections, Cl's p orbital along the axis of Vzz holds 1.90 electrons, and the two across it 1.81 each on average. These counts move charge from anions to cations, so they compare only between sites with like neighbours, and to about 0.03 electron. In our tests an imbalance of under 0.2 electron followed the gradient poorly.", "Where the asymmetry is near 1, Vzz's sign and axis say little.", "The remaining notes are on the crystal's structure and ground state.", "The magnetic order is undecided, since the lowest states are too close to rank with confidence."]}, "run_times": {"this_property": ["r²SCAN+U+rVV10 single point with electric field gradients (18 atoms, 75 k-points, spin-polarised): 43 s on 16 vCPUs (Intel Xeon).", "r²SCAN+U+rVV10 single point (18 atoms, 75 k-points, spin-polarised): 63 s on 16 vCPUs (Intel Xeon).", "Together these used 28 vCPU-minutes."]}}